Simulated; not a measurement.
{"formula": "PbMoCl6", "space_group": "C2/c", "property": "effective masses", "method": {"name": "r²SCAN+U+rVV10 without spin–orbit coupling or phonons, as the bare bands' conductivity masses, averaged over each edge's carriers at 300 K", "program": "The DFT code and BoltzTraP2 26.3.1"}, "notes": ["A carrier's mass is the harmonic mean over directions.", "The distance to the next band is the least at one k-point, among the states within 0.1 eV of the edge.", "Spin–orbit coupling on its heavy atoms can change the masses markedly.", "The moments are held in their order, which a real crystal may have lost at 300 K. Another order, even of nearly the same energy, can halve or double a heavy mass.", "These masses can depend strongly on the U, and with the same U two codes differed by a quarter in one of our tests. Real carriers in such a crystal may hop as small polarons, which are left out.", "Coordinates of k are in the reciprocal axes of the conventional cell.", "The remaining notes are on the crystal's structure and ground state.", "r²SCAN+U+rVV10 can choose the wrong magnetic order, or give one to a crystal that really has none."], "caution": "Some of these results are doubtful; see the notes after them.", "values": {"electron_mass_mₑ": 15, "electron_masses_by_direction_mₑ": {"at 17° from [10−1]": 8.9, "at 15° from [101]": 14, "along b": 41}, "electron_density_of_states_mass_mₑ": 8.8, "effective_density_of_conduction_states_at_300_K_per_cm3": 6.5e+20, "conduction_bottom_at": "zone-boundary point k = (1, 0, 0)", "distance_to_the_next_conduction_band_of_its_spin_eV": 1.11, "hole_mass_mₑ": 4.5, "hole_masses_by_direction_mₑ": {"at 3° from the normal to the bc plane": 2.6, "along b": 4.2, "at 3° from c": 21}, "hole_density_of_states_mass_mₑ": 5.4, "effective_density_of_valence_states_at_300_K_per_cm3": 3.1e+20, "valence_top_at": "zone-boundary point k = (1, 0, 0.5)", "distance_to_the_next_valence_band_of_its_spin_eV": 0.1}, "structure": {"cell": {"a": 9.847, "b": 8.295, "c": 10.033, "beta": 88.84}, "sites": [["Pb", "4e", 0, 0.0242, 0.25], ["Mo", "4c", 0.25, 0.25, 0], ["Cl", "8f", 0.0351, 0.3276, 0.0877], ["Cl", "8f", 0.1719, 0.2824, 0.7787], ["Cl", "8f", 0.1767, 0.0301, 0.5016]], "relaxed_in": "r²SCAN+U+rVV10 (U = 2.7 eV on Mo)", "starting_structure": "a calculated one from the Alexandria database"}, "ground_state": {"method": "r²SCAN+U+rVV10", "program": "dft", "energy_above_hull_meV_per_atom": 1, "magnetic_order": "antiferromagnetic"}, "notes_on_the_results": {"notes": ["The remaining notes are on the crystal's structure and ground state.", "The crystal's relaxation moved far from the starting structure.", "The gap in r²SCAN+U+rVV10 may be too narrow, but a U on Mo or W can also open a gap in a crystal that is really a metal."], "on_the_method": {"known_error": "We have no test on magnets or on bands as narrow as its electrons' and holes', whose masses depend strongly on the functional and the U, and whose real carriers often hop as small polarons."}}, "run_times": {"this_property": ["r²SCAN+U+rVV10 single point with band energies, 5 runs (16 atoms, 100 k-points, spin-polarised): from 17 s (bands at 7 k-points) to 2.0 min (bands at 320 k-points) on 16 vCPUs, summing to 5.0 min.", "BoltzTraP2, band interpolation and Boltzmann transport (16 atoms, 6 bands, 338 irreducible k-points): 5 s on 4 vCPUs (AMD EPYC).", "Together these used 80 vCPU-minutes."]}}